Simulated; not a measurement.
{"formula": "CuBeGaSe3", "space_group": "Cm", "property": "Raman spectrum", "method": {"name": "harmonic modes at Γ, from force constants, Born charges and Raman tensors by perturbation theory in r²SCAN, with Placzek's formula for a powder's areas at 532 nm and 300 K, off resonance", "program": "The DFT code, with our own scripts for the modes, their symmetries and their areas", "known_error": "In our tests on 40 insulators, half of 110 measured Raman lines were met within 1.4%, and nine in ten within 7%; the line of largest area was the one that is measured strongest in 8 of 10 crystals (whose spectra we took from memory), and no efficiency was set against a measured one."}, "notes": ["Strongest means of largest area. Widths aren't calculated, and a narrow line may stand taller.", "Only a few kinds of bond are examined in naming a mode's motion, so it may also stretch others.", "Copper's filled 3d levels lie too high in r²SCAN, which often makes the gap far too narrow, so the electrons' response may be several times too large.", "Stability away from Γ wasn't calculated.", "The remaining notes are on the crystal's structure and ground state.", "r²SCAN puts Cu's and Ag's filled d levels too high, so such a compound's gap is typically 0.6 to 1.1 eV too narrow, and can close."], "caution": "Some of these results are doubtful; see the notes after them.", "values": {"lines_allowed_by_symmetry": 15, "strongest_line_cm-1": 202, "strongest_line_percent_of_area": 35, "strongest_line_efficiency_1e-9_per_cm_per_sr": 3300, "total_efficiency_1e-9_per_cm_per_sr": 9200, "lines": [{"frequency_cm-1": 70, "symmetry": "A″", "area_percent_of_strongest": 4, "kinetic_energy_and_motion": "Se 43%, Cu 38%, Ga 19%"}, {"frequency_cm-1": 105, "symmetry": "A″", "area_percent_of_strongest": 26, "kinetic_energy_and_motion": "Se 73%, Ga 18%"}, {"frequency_cm-1": 107, "symmetry": "A′", "area_percent_of_strongest": 3, "kinetic_energy_and_motion": "Cu 52%, Se 30%, Ga 18%"}, {"frequency_cm-1": 120, "symmetry": "A′", "area_percent_of_strongest": 9, "kinetic_energy_and_motion": "Cu 45%, Se 35%, Ga 19%"}, {"frequency_cm-1": 173, "symmetry": "A′", "area_percent_of_strongest": 39, "kinetic_energy_and_motion": "Se 85%"}, {"frequency_cm-1": 179, "symmetry": "A′", "area_percent_of_strongest": 42, "kinetic_energy_and_motion": "Se 64%, Cu 27%"}, {"frequency_cm-1": 188, "symmetry": "A′", "area_percent_of_strongest": 21, "kinetic_energy_and_motion": "Se 57%, Cu 34%"}, {"frequency_cm-1": 196, "symmetry": "A″", "area_percent_of_strongest": 10, "kinetic_energy_and_motion": "Se 56%, Cu 43%"}, {"frequency_cm-1": 202, "symmetry": "A′", "area_percent_of_strongest": 100, "kinetic_energy_and_motion": "Se 98%"}, {"frequency_cm-1": 221, "symmetry": "A″", "area_percent_of_strongest": 4, "kinetic_energy_and_motion": "Se 56%, Ga 44%"}, {"frequency_cm-1": 255, "symmetry": "A′", "area_percent_of_strongest": 4, "kinetic_energy_and_motion": "Se 51%, Ga 49%"}, {"frequency_cm-1": 268, "symmetry": "A′", "area_percent_of_strongest": 14, "kinetic_energy_and_motion": "Ga 54%, Se 46%"}, {"frequency_cm-1": 410, "symmetry": "A″", "area_percent_of_strongest": 1, "kinetic_energy_and_motion": "Be 91%; stretches Be–Se"}, {"frequency_cm-1": 442, "symmetry": "A′", "area_percent_of_strongest": 2, "kinetic_energy_and_motion": "Be 94%; stretches Be–Se"}, {"frequency_cm-1": 510, "symmetry": "A′", "area_percent_of_strongest": 3, "kinetic_energy_and_motion": "Be 95%; stretches Be–Se"}], "optical_modes_by_where_symmetry_allows_them": {"Raman and infrared": "10A′ + 5A″"}, "mean_electronic_permittivity": 7.68}, "structure": {"cell": {"a": 12.736, "b": 3.841, "c": 5.482, "beta": 115.42}, "sites": [["Cu", "2a", 0, 0, 0], ["Be", "2a", 0.3395, 0, 0.3417], ["Ga", "2a", 0.6694, 0, 0.6829], ["Se", "2a", 0.1771, 0, 0.4139], ["Se", "2a", 0.4933, 0, 0.7338], ["Se", "2a", 0.8373, 0, 0.1153]], "relaxed_in": "r²SCAN", "starting_structure": "a calculated one, made by putting other elements into a structure from the Materials Project or the Crystallography Open Database and relaxing it with the learned potential PET-OMat"}, "ground_state": {"method": "r²SCAN", "program": "dft", "energy_above_hull_meV_per_atom": 27, "magnetic_order": "none"}, "notes_on_the_results": {"notes": ["In the vibration at 202 cm⁻¹, with the largest move of an atom taken as 0.1 Å, the first-order changes of length include +0.05 to +0.08 Å for Be–Se (2.20 to 2.28 Å long, and changing most at 2.27), −0.07 to −0.06 Å for Ga–Se (2.38 to 2.45 Å long) and −0.06 to +0.02 Å for Cu–Se (2.39 to 2.42 Å long, and changing most at 2.41).", "With a least direct gap of only 1.05 eV in r²SCAN, the Raman strengths are rough, and in our test a gap of 1.2 eV gave ZnO the wrong strongest line. They grow fast as a gap narrows, so any error in the gap shows in them, and a laser of 2.33 eV that is near the real gap, or above it, gives other strengths, by resonance.", "Polar modes are given at their transverse frequencies, with only the Raman area that is scattered within about 15 cm⁻¹ of those. Their longitudinal and oblique waves scatter at other frequencies, up to 532 cm⁻¹, and are left out of the lines, the total and the shares."]}, "run_times": {"this_property": ["r²SCAN DFPT Γ-point phonons, permittivity and Born charges with their ground state (6 atoms, 192 k-points, 1,296-point k-mesh for the density and further k-points of its own for the field's response): 2.0 min on 16 vCPUs (AMD EPYC).", "r²SCAN DFPT Raman tensors and χ⁽²⁾ with their ground state (6 atoms, 180 k-points, 2,816-point k-mesh for the density and further k-points of its own for the field's response): 13 min on 16 vCPUs (AMD EPYC).", "Together these used 4.1 vCPU-hours."]}}